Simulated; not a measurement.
{"kind": "the pinning of a ferroelectric domain wall by a point defect", "material": "Hf₀.₅Zr₀.₅O₂ (ordered, in planes that alternate along c)", "phase": "the polar orthorhombic phase (Pca2₁), with its long axis a, its polar and spacer layers of oxygen stacked along b, and its polar axis c. Its non-polar parent is taken as the cubic fluorite", "condition": "a bulk crystal strained across its polar axis, by −2% in both directions, with c relaxed, as in a film", "wall": "180° wall on (010), with the tetragonal pattern kept and the polar layers in register", "domains": "B is A under the operation (−a,b,−c) about a cation's site of the cubic fluorite. The tetragonal pattern is the oxygen columns' alternating shift along a.", "route": "As the wall moves, each oxygen stays within its own tetrahedron of cations.", "defect": "Al in place of Hf, with a charge of −1", "site": "at (0, 0, 0) of the non-polar parent's cell", "method": "Plane-wave PAW DFT at 0 K, with no applied field and no zero-point energy, in our DFT code, whose builds are named with the runs below. The main method is r²SCAN+rVV10, on whose forces the structures were relaxed. The periodic cell has 264 sites and two walls, and is 54 Å long. Its vectors are held at the clean cell's, midway through a step. The defect repeats every 7.3 Å along the wall, one to 53 Å², and every energy is for that area. A uniform background balances its charge, with no correction. Its images make a charged sheet, whose field can attract a wall that is more polarisable than a domain. One wall was put at 4 places, 4.9 Å apart. At each, the defect began on its own site, wherever the switching had carried that, and its diffusion wasn't searched. Deep in a domain the defect lies 13.6 Å or more from either wall. Each time DFT relaxed it, the learned potential PET-MAD then relaxed 11 shaken copies, and DFT tried the lowest other forms that it found, and those from the wall's other places, if any. PET-MAD also relaxed up to 8 starts each time with one nearby oxygen moved by about 1 Å. DFT tried up to three low forms from those, and any like forms from the other places, short of a hop, which lowered none of the structures. A wall's stated distance leaves out any slide or lean of under a fifth of a step. At its lowest place, the host's moves and any empty site count from a clean cell whose wall lies only about there, which can shift them by 0.1 Å or more. A climbing elastic band joins each place to the next. It began on the clean wall's path, and on another too where PET-MAD found a lower one from other orders of the moving rows. The values in r²SCAN, PBEsol, LDA and HSE06 are single points on the main method's structures, stretched to each one's own lattice, which tend to agree better than separate relaxations would. At this wall the LDA can favour the form halfway through a step, where it usually has no point. So its barriers, which count from a band's ends, can lie far under its highest climbs, as they did by 21 to 69% in three alloys that are rich in Zr. Our DFT code's energies are on a shifted 2×2×1 k-mesh, at a cutoff of 540 eV (510 in HSE06). Its search for lower electronic states was on for each of those points, which were closed shells, without spin.", "numerical_checks": "For 55 cases in AlN, GaN and ZnO, a cell of 1.5 or 2 times the area, with longer columns, changed 54 bindings by 0.012 eV on average (7% of their mean size, and 0.15 eV at most, though some under 0.04 eV rose by half or more), and one by 0.22 eV, or 46% (GaN's N vacancy with a charge of +3, which took another form in the wider cell). But the barrier through the defect, less the clean wall's, fell in 46 of the 47 that have one, on average by about 100% of its mean size, and in nine enough to change its sign. For three defects in PbTiO₃, at 2.25 times the area, those two changes were 27% and 87%. For six at HfO₂'s Pbca wall, at twice the area, they were 7% and 104%, and for a charged vacancy the second changed sign. At another of HfO₂'s (010) walls three bindings fell by 8 to 38%, most for a charged vacancy that had held the wall partway through a step. So barriers, and such bindings, hold only for the cell that is named. Other walls of fluorites, and the niobates, hadn't been compared so. In 16 cases VASP's bindings on the same structures differed by 4% on average. Three times as many shaken copies changed none of 15 defects in AlN, HfO₂ and PbTiO₃ by over 1 meV, but shakes can miss a lower form altogether. Only fluorites can have had such starts, and the method says if they did. ", "series": ["The 180° wall on (010), with the tetragonal pattern kept and the polar layers in register, moving so that each oxygen stays within its own tetrahedron of cations, in Hf₀.₅Zr₀.₅O₂ (ordered, in planes that alternate along c), a bulk crystal strained across its polar axis, by −2% in both directions, with c relaxed, as in a film, with a defect at (0, 0, 0) of the non-polar parent's cell, in a supercell of 264 sites, changing the defect", "The 180° wall on (010), with the tetragonal pattern kept and the polar layers in register, moving so that each oxygen stays within its own tetrahedron of cations, in Hf₀.₅Zr₀.₅O₂ (ordered, in planes that alternate along c), with Al in place of Hf, with a charge of −1, at (0, 0, 0) of the non-polar parent's cell, changing the biaxial strain"], "lab_check": "No measured wall energy, barrier or binding energy was found for HfO₂ or ZrO₂, so these values are unchecked. Of the first twelve 180° walls calculated in Hf₀.₅Zr₀.₅O₂, the main method's lowest is the one that is locally Pbca, which is the one that has been imaged (PMC8814215). That is a weak test, since earlier calculations agree. A preprint's line scans find more La at two of HfO₂'s walls than in the domains (arXiv:2603.15041), and our mark, set beforehand, was that La paired with a vacancy binds by over 0.05 eV at more than half of the walls. It does so at four of the six that were calculated, one of them by only 0.07 eV, and the other two give no binding, since the vacancy hops. That too is weak, as it tests only a sign, and our rule for telling a hop was settled after those runs.", "doubts": ["Some of these results are doubtful; see the notes after them."], "frame": "The wall lies in the xy plane, with the domain A above it and B below, and a step moves it upwards, so that B grows. From the non-polar parent, A's cations are shifted against its anions towards +x, and B's towards −x, and at a 90° wall both towards +z as well. A row is a line of atoms along x.", "meanings": "The binding energy is how far the lowest of the wall's places lies below the defect deep in the domain that it prefers. It's about zero or negative for a defect that repels the wall.", "binding_energy_eV": {"r²SCAN+rVV10": 0.329, "r²SCAN": 0.368, "PBEsol": 0.3, "LDA": 0.25, "HSE06": 0.346}, "energy_deep_in_B_less_that_deep_in_A_eV": {"r²SCAN+rVV10": -0.003, "r²SCAN": -0.019, "PBEsol": 0.006, "LDA": 0.04, "HSE06": -0.01}, "clean_wall's_barrier_eV": {"r²SCAN+rVV10": 0.115, "r²SCAN": 0.076, "PBEsol": 0.129, "LDA": 0.204, "HSE06": 0.096}, "barrier_of_the_step_through_the_defect_upwards_and_downwards_eV": {"r²SCAN+rVV10": [0.325, 0.13], "r²SCAN": [0.293, 0.091], "PBEsol": [0.323, 0.132], "LDA": [0.41, 0.201], "HSE06": [0.315, 0.123]}, "agreement": "The methods agree on the sign of the defect's binding energy to the wall, and span 32% of the largest value. The methods agree on the sign of the barrier of the step through the defect, as the mean of its two directions, less the clean wall's, and span 20% of the largest value.", "as_the_wall_passes": {"states": ["defect deep in A", "wall 1.2 Å below the defect", "top of band 1", "wall 3.7 Å above the defect", "top of band 2", "wall 8.6 Å above the defect", "defect deep in B"], "energies_eV": {"r²SCAN+rVV10": [0.0, -0.332, -0.007, -0.137, 0.15, 0.032, -0.003], "r²SCAN": [0.0, -0.387, -0.094, -0.185, 0.096, 0.008, -0.019], "PBEsol": [0.0, -0.3, 0.022, -0.11, 0.156, 0.038, 0.006], "LDA": [0.0, -0.25, 0.16, -0.041, 0.215, 0.086, 0.04], "HSE06": [0.0, -0.356, -0.041, -0.164, 0.099, 0.014, -0.01]}}, "in_r²SCAN+rVV10": {"clean_wall_energy_mJ_per_m2": 432, "single_domain": {"lattice_Å": {"a": 5.146, "b": 4.938, "c": 5.132}, "tensile_stress_GPa": {"a": -10.6, "b": -10.0, "c": 0.0}, "change_of_polarisation_as_the_wall_passes_by_Berry_phases_µC_per_cm2": 120.7}, "deep_in_A": {"Al in place of Hf": {"distances_to_the_nearest_counter_ions_Å": [1.83, 1.85, 1.91, 1.93, 1.99, 2.62, 2.69, 3.18], "Bader_charge": 2.59}, "furthest_move_of_a_host_atom": "O, by 0.27 Å"}, "deep_in_B": {"Al in place of Hf": {"distances_to_the_nearest_counter_ions_Å": [1.84, 1.85, 1.91, 1.93, 1.99, 2.62, 2.68, 3.18], "Bader_charge": 2.59}, "furthest_move_of_a_host_atom": "O, by 0.26 Å"}, "at_the_lowest_of_the_wall's_places": {"Al in place of Hf": {"distances_to_the_nearest_counter_ions_Å": [1.83, 1.84, 1.84, 1.85, 2.45, 2.55, 2.58, 2.68], "Bader_charge": 2.59}, "furthest_move_of_a_host_atom": "O, by 0.35 Å"}}, "from_the_last_filled_level_to_the_first_empty_one_on_the_k-mesh_deep_in_A_deep_in_B_and_at_the_lowest_place_eV": {"about": "The charged sheet bends the bands across this cell, which can narrow these by 1 eV or more, and in a squat cell its images can widen them. So they're neither the crystal's gap nor a lone defect's level.", "r²SCAN+rVV10": [4.06, 3.96, 3.91], "HSE06": [5.13, 5.02, 4.95], "with_the_walls_and_no_defect": {"r²SCAN+rVV10": 4.47, "HSE06": 5.59}}, "structure_in_r²SCAN+rVV10": {"about": "The atoms within 3.9 Å of the defect at the lowest of the wall's places, in Å from it.", "atoms": ["Al 0.000 0.000 0.000", "O 1.014 -0.958 -1.179", "O -1.141 0.954 -1.084", "O -1.135 -1.036 1.016", "O 1.044 1.040 1.123", "O 1.407 -1.570 1.241", "O 1.420 1.560 -1.436", "O -1.495 1.483 1.494", "O -1.534 -1.661 -1.434", "Hf -0.051 -2.450 2.340", "Zr 2.442 -0.096 2.349", "Zr 2.464 -0.039 -2.423", "Zr -2.569 -0.131 2.355", "Zr -2.520 -0.011 -2.435", "Zr -2.534 2.476 0.047", "O 0.695 -0.736 3.401", "Hf -0.026 2.574 -2.443", "Hf -0.037 -2.580 -2.442", "Zr 2.546 2.500 -0.046", "Hf -0.059 2.689 2.367", "Zr -2.585 -2.646 -0.046", "Zr 2.597 -2.670 0.047"]}, "notes_on_the_results": {"doubts": ["From 1 of its places the wall left the range, or distant rows reversed."]}, "run_times": ["r²SCAN+rVV10 relaxation of the unit cell in our DFT code, with starts or steps proposed by the learned potential PET-MAD, and its Berry phases, 2 runs (12 atoms): 55 to 97 s each on 8 vCPUs (AMD EPYC).", "r²SCAN+rVV10 relaxations and elastic bands of a clean wall in our DFT code, with starts or steps proposed by the learned potential PET-MAD and a rough term for long-range fields (132 atoms): 8,440 s on 16 vCPUs (Intel Xeon).", "r²SCAN+rVV10 single points in our DFT code, with a search for lower electronic states, 3 runs (132 to 264 atoms): 1,267 to 3,741 s each on 16 vCPUs (AMD EPYC, Intel Xeon 6975P-C).", "r²SCAN+rVV10 relaxations and elastic bands of the clean wall in the defect's cell, in our DFT code, with starts or steps proposed by the learned potential PET-MAD (264 atoms): 3,837 s on 32 vCPUs (AMD EPYC).", "r²SCAN+rVV10 relaxations of the defect with the wall at one place, in our DFT code, with starts or steps proposed by the learned potential PET-MAD, 6 runs (264 atoms): 440 to 809 s each on 16 vCPUs (AMD EPYC).", "r²SCAN+rVV10 relaxations in our DFT code, where the defect's forms at the wall's places differed, from each other's (264 atoms): 3,799 s on 16 vCPUs (AMD EPYC).", "a search by the learned potential PET-MAD for forms of the defect with one anion moved far, and r²SCAN+rVV10 relaxations in our DFT code of any low ones, 6 runs: 10 to 202 s each on 16 vCPUs (AMD EPYC).", "r²SCAN+rVV10 elastic bands of one step of the wall, in our DFT code, with starts or steps proposed by the learned potential PET-MAD, 2 runs (264 atoms): 4,950 to 5,039 s each on 16 vCPUs (AMD EPYC).", "r²SCAN relaxation of the unit cell in our DFT code, with starts or steps proposed by the learned potential PET-MAD, and its Berry phases, 2 runs (12 atoms): 61 to 68 s each on 8 vCPUs (AMD EPYC).", "r²SCAN single points in our DFT code, with a search for lower electronic states, 2 runs (264 atoms): 1,725 to 3,489 s each on 16 vCPUs (AMD EPYC, Intel Xeon 6975P-C).", "PBEsol relaxation of the unit cell in our DFT code, with starts or steps proposed by the learned potential PET-MAD, and its Berry phases, 2 runs (12 atoms): 62 to 100 s each on 8 vCPUs (AMD EPYC).", "PBEsol single points in our DFT code, with a search for lower electronic states, 2 runs (264 atoms): 1,030 to 1,127 s each on 16 vCPUs (AMD EPYC 9755, Intel Xeon).", "LDA relaxation of the unit cell in our DFT code, with starts or steps proposed by the learned potential PET-MAD, and its Berry phases, 2 runs (12 atoms): 55 to 111 s each on 8 vCPUs (AMD EPYC).", "LDA single points in our DFT code, with a search for lower electronic states, 2 runs (264 atoms): 473 to 1,199 s each on 16 vCPUs (AMD EPYC, AMD EPYC 9755).", "HSE06 relaxation of the unit cell in our DFT code, with starts or steps proposed by the learned potential PET-MAD, 2 runs (12 atoms): 60 to 75 s each on 8 vCPUs (AMD EPYC).", "HSE06 single points in our DFT code, with a search for lower electronic states, 2 runs (264 atoms): 218 to 294 s each on one H100."]}